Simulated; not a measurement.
{"formula": "Y3As2Se", "space_group": "Immm", "property": "optical response and colour of a metal", "method": {"name": "r²SCAN", "program": "dft", "known_error": "In our tests on 21 metals, its reflectance near 633 nm missed the measured one by 4 percentage points in the median, but by 19 to 28 in copper, TiN and AuAl₂, and in an earlier test by 38 in VN."}, "notes": ["The spectrum is that of independent particles, without local fields or spin–orbit coupling. The free electrons' damping isn't calculated, but taken as 0.1 eV. The transitions between bands are smeared by 0.1 eV, and their lifetimes, which would smooth peaks and dips, are left out.", "A reflectance is a flat surface's at normal incidence, and the colour is that of its mirror reflection in daylight. They and ε are means over polarisations. The film is free-standing and has that mean ε, and the sunlight is AM1.5G. The sphere is far smaller than the wavelength, and a value for a range is a mean over photon energy.", "The lowest plasmon is taken as the first energy at which ε₁ rises through zero with an ε₂ under 2, or under 5 if that zero is sharp. The strongest peak of energy loss can lie far higher."], "values": {"unscreened_plasma_energy_of_free_electrons_eV": 4.26, "least_unscreened_plasma_energy_over_polarisations_eV": 4.19, "polarisation_of_plasmon_and_onset": "none, as they are those of the mean ε", "lowest_plasmon_eV": 1.38, "interband_onset_eV": null, "width_of_clear_window_above_plasmon_eV": 0.42, "reflectance_percent": {"450 nm": 32, "550 nm": 27, "633 nm": 25, "650 nm": 24}, "permittivity_at_633_nm": {"ε1": 7.8, "ε2": 3.3}, "interband_ε2": {"0.5 eV": 1.8, "0.75 eV": 0.71, "1 eV": 0.33, "1.25 eV": 0.2, "1.5 eV": 0.17, "2 eV": 3.4, "3 eV": 8.0, "5 eV": 8.9}, "colour_CIELAB": {"L*": 59, "a*": 0, "b*": -7, "C*": 7}, "sunlight_absorbed_by_an_opaque_piece_percent": 59, "daylight_through_a_10_nm_film_percent": 59, "width_of_hyperbolic_range_eV": 0.0, "absorption_of_a_small_sphere_in_water_um2_per_um3": {"400 to 700 nm": 8.3, "700 to 1350 nm": 18}, "mean_interband_ε2_from_800_to_2500_nm": 0.5}, "structure": {"cell": {"a": 4.103, "b": 5.795, "c": 12.325}, "sites": [["Y", "2a", 0, 0, 0], ["Y", "4i", 0, 0, 0.3268], ["As", "4j", 0.5, 0, 0.1649], ["Se", "2d", 0.5, 0, 0.5]], "relaxed_in": "r²SCAN", "starting_structure": "a calculated one from the Open Quantum Materials Database"}, "ground_state": {"method": "r²SCAN", "program": "dft", "energy_above_hull_meV_per_atom": 0, "magnetic_order": "none"}, "notes_on_the_results": {"notes": ["The free electrons' plasma energy is 4.26 eV (4.2 along a, 4.4 along b and 4.2 along c). With the transitions between bands, the lowest plasmon lies at 1.38 eV, where the mean ε₁ rises through zero and ε₂, with the free electrons' part, is 0.85. By axis, the lowest plasmons are: 1.38 eV along a, 1.39 eV along b and 1.38 eV along c.", "Up to 8 eV, the mean ε₂ of the transitions between bands has a local peak of 9.5 at 4.7 eV. It is already over 1 at 0.3 eV, the lowest energy that is looked at, so no onset is given. But it falls under 1 higher up. Counting only energies below 5 eV, it stays there longest from 0.65 eV, and that stretch ends at 1.80 eV. It stays under 1 from the plasmon up to 1.80 eV, which is a clear window of 0.42 eV.", "Between 0.5 and 5 eV, a small sphere of it in water absorbs with its most prominent peak at 1.21 eV, where its cross-section for each volume is 105 μm² per μm³ and ε is −3.5 + 1.1i for the polarisation that absorbs most. The sphere's plasmon needs ε₁ near −3.5 and a small ε₂.", "From 6.24 eV to 6.54 eV, ε₁ is negative for one polarisation and positive for another, and that is the widest of several such stretches. But to count as hyperbolic it has to be larger in size than ε₂ in both, and no such range is 0.05 eV wide. Within that stretch it comes nearest at 6.33 eV, where ε is −0.30 + 8.6i along a, 0.38 + 7.3i along b and −0.44 + 7.8i along c."]}, "run_times": {"this_property": ["r²SCAN single point with independent-particle optics (6 atoms, 432 k-points, 57 empty bands, k·p interpolation between the k-points): 18 min on 4 vCPUs (AMD EPYC)."]}}